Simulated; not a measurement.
{"formula": "C6H16Cl6HfN2S2", "space_group": "P2_1/c", "property": "effective masses", "method": {"name": "r²SCAN+rVV10 without spin–orbit coupling or phonons, as the bare bands' conductivity masses, averaged over each edge's carriers at 300 K", "program": "The DFT code and BoltzTraP2 26.3.1"}, "notes": ["A carrier's mass is the harmonic mean over directions.", "The distance to the next band is the least at one k-point, among the states within 0.1 eV of the edge.", "A density-of-states mass gives the effective density of states at 300 K, and can lie under the conductivity mass where a band isn't parabolic.", "The remaining notes are on the crystal's structure and ground state.", "In a crystal of molecules, the gap in r²SCAN+rVV10 was typically 35 to 45% narrower than by G₀W₀ in our tests."], "structure": {"cell": {"a": 7.713, "b": 15.336, "c": 7.737, "beta": 109.73}, "sites": [["N", "4e", 0.3525, 0.1477, 0.6728], ["H", "4e", 0.0986, 0.2083, 0.6136], ["H", "4e", 0.194, 0.2123, 0.4358], ["H", "4e", 0.1577, 0.0482, 0.59], ["H", "4e", 0.2851, 0.219, 0.1313], ["H", "4e", 0.3065, 0.0584, 0.4591], ["H", "4e", 0.2652, 0.7228, 0.4722], ["H", "4e", 0.3909, 0.0122, 0.685], ["H", "4e", 0.4162, 0.6026, 0.6307], ["Hf", "2a", 0, 0, 0], ["C", "4e", 0.226, 0.2174, 0.5838], ["C", "4e", 0.2992, 0.0603, 0.5976], ["C", "4e", 0.503, 0.1598, 0.8094], ["S", "4e", 0.4143, 0.7407, 0.1], ["Cl", "4e", 0.08, 0.6102, 0.3078], ["Cl", "4e", 0.1093, 0.6002, 0.7627], ["Cl", "4e", 0.313, 0.0588, 0.08]], "relaxed_in": "r²SCAN+rVV10", "starting_structure": "a measured one from the Crystallography Open Database"}, "values": {"electron_mass_mₑ": 5.2, "electron_masses_by_direction_mₑ": {"at 8° from a": 2.8, "along b": 8.2, "at 8° from the normal to the ab plane": 10}, "electron_density_of_states_mass_mₑ": 4.0, "effective_density_of_conduction_states_at_300_K_per_cm3": 2e+20, "conduction_bottom_at": "Γ", "distance_to_the_next_conduction_band_eV": 0.0, "hole_mass_mₑ": 9.9, "hole_masses_by_direction_mₑ": {"at 7° from c": 5.1, "along b": 17, "at 7° from the normal to the bc plane": 20}, "hole_density_of_states_mass_mₑ": 9.1, "effective_density_of_valence_states_at_300_K_per_cm3": 6.9e+20, "valence_top_at": "Γ", "distance_to_the_next_valence_band_eV": 0.0}, "ground_state": {"method": "r²SCAN+rVV10", "program": "dft", "energy_above_hull_meV_per_atom": 133, "magnetic_order": "none"}, "notes_on_the_results": {"notes": ["The remaining notes are on the crystal's structure and ground state.", "Its volume ends 8% smaller than in the measured structure from which it began. The calculation leaves out thermal and zero-point expansion."], "on_the_method": {"known_error": "We have no test on crystals of molecules or on bands as narrow as its electrons' and holes', whose masses depend strongly on the functional, and whose real carriers often hop as small polarons."}}, "run_times": {"this_property": ["r²SCAN+rVV10 single point with band energies, 5 runs (66 atoms, 12 k-points): from 15 s (bands at 30 k-points) to 64 s (bands at 320 k-points) on 16 vCPUs, summing to 3.6 min.", "BoltzTraP2, band interpolation and Boltzmann transport (66 atoms, 15 bands, 205 irreducible k-points): 4 s on 4 vCPUs (Intel Xeon).", "Together these used 57 vCPU-minutes."]}}